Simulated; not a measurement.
{"material": "amorphous SiO₂/largely crystalline HfO₂ with an oxide layer of 50% La and 50% Tm", "family": "dipole layers between amorphous silica and largely crystalline hafnia", "design": {"dopant": "La", "codopant": "Tm", "share": 50}, "added_cations_1e14_per_cm2": {"La": 3.63, "Tm": 3.63}, "method": "Learned potentials made this structure. NEP89 quenched the two films, and PET-MAD relaxed them, and then, with every mass set to 25 u, melted the middle of the stack at 5000 K, held it at 3200 K for 4.5 ps, cooled it to 1400 K in 9 ps and then to 100 K, and relaxed it. r²SCAN in our DFT code at 500 eV (PAW, Γ point, dipole correction) then relaxed it for up to 12 steps, towards 0.12 eV/Å. Atoms tagged 0 stayed where the potentials put them, and those tagged 2 moved as one body. The undoped stacks' and crystalline oxides' values were calculated beforehand in our DFT code, with the same PAW files. A threshold shift is the vacuum step of a blank, which is the same stack with a layer of HfO₂, less this stack's. The learned potential is poor for open 4f shells, so it melted Lu in place of Tm, and only the DFT relaxation tells the two apart. There Tm is trivalent, with its 4f electrons held in the core, so their levels are left out of the gap.", "check_against_measurements": "This method missed its check: for six elements, differences between mean shifts were 0.32 V off, where 0.25 was allowed and predicting no change gives 0.44. That supports a large change's direction, and not its size. The other quantities are unchecked. No measured shift was compared for Tm.", "limits": "There is no silicon channel, gate metal or fixed charge, and the layer was put at the interface by hand. The potentials have no explicit long-range electrostatics. PET-MAD's energies favour large dipoles more than r²SCAN's do, so it probably exaggerates differences between layers. The slab's free faces can set its gap. The melt's height is fixed by an assumed volume for each oxide, which the added thickness mostly repeats.", "note": "This is one small glass. Its step scatters from glass to glass by 0.6 to 1.2 V, depending on the layer, so only the mean of many is a prediction. A state's shares are as our DFT code divides it among the atoms, and another division would give other shares.", "caution": "Some of these results are doubtful; see the notes after them.", "zero_of_the_shifts": "The blank only adds HfO₂ to HfO₂, which should shift nothing, yet its vacuum step lies 0.26 ± 0.05 V from that of the stack with no layer, for an unknown cause. So the zero of these shifts is unsure by about that much, and those from the blank were mostly more negative than the measured ones.", "threshold_shift_of_all_cells_V": {"mean": -0.441, "standard_error": 0.075, "cells": 128, "mean_from_the_stack_with_no_layer": -0.177}, "r2SCAN": {"vacuum_step_hafnia_less_silica_eV": -1.265, "slab_gap_eV": 4.152, "highest_filled_state_shares": {"O": 0.95, "Si": 0.02, "Hf": 0.01, "Tm": 0.01, "La": 0.01}, "lowest_empty_state_shares": {"O": 0.41, "Si": 0.0, "Hf": 0.58, "Tm": 0.0, "La": 0.0}, "threshold_shift_V": -0.589, "largest_force_left_eV_per_angstrom": 0.06, "dopants": {"La": {"effective_coordination_number": 5.46, "oxygen_bond_angstrom": 2.44, "share_of_its_oxygens_on_Si": 0.64, "share_of_its_oxygens_on_Hf": 0.45}, "Tm": {"effective_coordination_number": 4.86, "oxygen_bond_angstrom": 2.205, "share_of_its_oxygens_on_Si": 0.82, "share_of_its_oxygens_on_Hf": 0.35}}, "Si_O_Si_bridges": 36, "oxygens_on_one_Si": 24, "O_O_bonds": 0}, "structure_from_the_learned_potentials": {"cell_angstrom": [10.5, 10.5, 29.0], "elements": "O O O O O O O O O O Si O O Si O Si O Si Si Si O O Si O Si Si O O O O O O O O O Si Si Si Si O O O O Si Si Si Si O O O O O O Si O Si Si Si O Si Si O O O Si O O O O O O O Hf O O Hf O O O Hf Hf O Hf O Hf Hf Hf Hf O Hf O O Hf O O O Hf Hf Hf O O O O O O O O O O O O Hf Hf O Hf Hf O O O Hf O O Hf O O O O O Hf O O O O O O Hf O O Hf O O O O Hf O O O O Tm O O Tm Tm Tm O O O La O La O La La O", "tags": "00000010100110011001011100111000000101111111001101010010101110101011111111121122221111221121212211222221111222121122121111112121212212212211222211111111111111111111", "positions_angstrom": [[5.554, 1.892, 6.103], [6.562, 4.452, 5.595], [10.26, 9.547, 7.54], [0.335, 1.472, 8.659], [4.855, 10.169, 7.467], [3.696, 0.195, 5.127], [2.992, 0.235, 16.33], [0.95, 10.071, 5.213], [1.383, 8.585, 15.903], [6.982, 8.707, 7.568], [5.445, 3.518, 6.397], [1.316, 5.363, 15.912], [5.842, 1.812, 10.693], [2.313, 3.588, 6.031], [0.058, 5.784, 7.806], [3.597, 7.097, 9.53], [0.888, 8.395, 12.334], [0.138, 5.9, 6.191], [1.889, 1.726, 8.263], [5.328, 8.364, 15.244], [4.656, 7.613, 8.372], [2.536, 6.133, 8.752], [1.209, 8.387, 10.73], [8.029, 3.7, 9.309], [2.177, 0.62, 5.587], [10.296, 10.442, 8.869], [9.389, 0.919, 11.997], [5.232, 4.068, 11.666], [9.7, 9.509, 14.277], [8.821, 9.131, 5.51], [3.919, 3.954, 5.939], [5.776, 3.847, 7.987], [0.394, 7.495, 5.842], [2.238, 0.575, 7.195], [6.264, 9.827, 5.327], [5.628, 5.656, 11.358], [7.304, 8.705, 5.955], [5.552, 0.206, 11.056], [0.959, 5.85, 9.143], [7.782, 3.331, 12.101], [6.998, 10.343, 11.736], [6.493, 5.71, 9.994], [2.784, 8.256, 10.319], [1.557, 2.685, 13.879], [7.601, 5.665, 6.037], [6.919, 4.729, 8.791], [9.886, 8.403, 13.076], [5.157, 6.81, 15.792], [7.612, 5.646, 7.659], [0.921, 4.492, 10.002], [9.173, 5.46, 5.59], [6.935, 8.378, 14.881], [2.057, 3.175, 7.578], [10.387, 9.056, 5.998], [0.745, 9.748, 9.981], [5.102, 0.3, 5.983], [6.295, 2.801, 11.929], [5.566, 8.991, 8.333], [0.462, 7.101, 10.056], [1.892, 9.671, 16.943], [8.529, 10.244, 11.266], [7.103, 7.134, 5.5], [5.238, 1.343, 15.565], [1.957, 2.213, 5.164], [6.426, 2.267, 14.85], [1.336, 4.87, 5.681], [5.58, 9.631, 9.81], [7.873, 1.519, 15.015], [1.049, 3.19, 12.41], [9.478, 7.015, 13.83], [2.709, 1.8, 9.625], [8.976, 8.768, 11.764], [4.716, 0.663, 17.462], [10.148, 2.49, 18.246], [6.069, 5.57, 18.226], [1.379, 7.172, 22.341], [1.213, 2.002, 20.269], [1.104, 9.719, 20.097], [8.379, 5.807, 23.817], [10.13, 4.507, 23.446], [4.882, 1.923, 22.344], [4.882, 5.804, 23.813], [9.906, 3.778, 19.764], [5.27, 9.199, 16.702], [0.513, 3.828, 16.787], [2.857, 5.905, 19.7], [6.628, 9.756, 23.443], [6.632, 4.511, 23.444], [2.816, 8.858, 18.12], [6.905, 0.357, 19.771], [6.628, 8.284, 22.051], [1.51, 4.377, 19.714], [1.378, 1.922, 22.345], [8.645, 7.051, 20.149], [1.378, 8.612, 23.866], [8.377, 0.554, 23.82], [8.127, 6.138, 18.234], [10.156, 8.194, 19.616], [10.127, 9.758, 23.444], [3.13, 3.033, 22.06], [10.13, 3.034, 22.058], [8.376, 8.613, 23.863], [4.883, 3.364, 23.87], [9.741, 7.788, 17.741], [4.33, 7.444, 20.027], [5.513, 1.914, 20.151], [3.23, 0.847, 18.98], [4.876, 0.554, 23.816], [10.13, 8.283, 22.054], [3.129, 8.285, 22.054], [8.803, 9.844, 19.424], [8.379, 7.172, 22.339], [3.157, 9.521, 19.971], [10.021, 5.058, 18.178], [4.878, 7.172, 22.339], [3.13, 4.507, 23.446], [4.176, 4.286, 19.934], [1.38, 5.803, 23.814], [4.16, 6.154, 10.763], [5.971, 3.747, 19.273], [3.493, 6.097, 17.852], [3.02, 3.26, 14.216], [2.865, 2.822, 19.219], [1.36, 7.162, 20.214], [8.38, 3.364, 23.87], [0.577, 10.444, 17.62], [10.127, 5.755, 21.858], [5.2, 9.786, 19.331], [8.38, 1.921, 22.346], [7.954, 4.338, 19.467], [1.379, 3.361, 23.873], [3.122, 0.506, 21.859], [4.826, 2.829, 17.832], [3.129, 5.756, 21.86], [10.125, 0.505, 21.86], [5.069, 7.487, 18.034], [4.879, 8.612, 23.867], [6.626, 0.506, 21.86], [10.363, 0.733, 19.4], [8.573, 1.836, 20.223], [1.376, 0.553, 23.818], [6.631, 5.756, 21.856], [6.632, 3.034, 22.056], [3.128, 9.759, 23.444], [6.83, 0.741, 17.832], [4.26, 0.194, 11.974], [4.313, 8.99, 14.233], [7.054, 7.895, 18.02], [7.354, 6.278, 14.461], [2.288, 3.203, 17.358], [6.274, 3.849, 15.218], [9.738, 1.078, 14.051], [0.047, 7.0, 15.832], [3.732, 0.474, 14.027], [8.477, 6.014, 16.238], [0.287, 2.887, 14.974], [6.243, 6.295, 12.649], [9.567, 3.02, 10.678], [1.588, 1.051, 13.828], [4.051, 4.522, 16.034], [8.841, 0.042, 9.649], [2.885, 3.514, 10.976], [8.039, 9.515, 16.678], [5.812, 2.077, 13.31]]}, "structure_after_r2SCAN": {"cell_angstrom": [10.5, 10.5, 29.0], "elements": "O O O O O O O O O O Si O O Si O Si O Si Si Si O O Si O Si Si O O O O O O O O O Si Si Si Si O O O O Si Si Si Si O O O O O O Si O Si Si Si O Si Si O O O Si O O O O O O O Hf O O Hf O O O Hf Hf O Hf O Hf Hf Hf Hf O Hf O O Hf O O O Hf Hf Hf O O O O O O O O O O O O Hf Hf O Hf Hf O O O Hf O O Hf O O O O O Hf O O O O O O Hf O O Hf O O O O Hf O O O O Tm O O Tm Tm Tm O O O La O La O La La O", "tags": "00000010100110011001011100111000000101111111001101010010101110101011111111121122221111221121212211222221111222121122121111112121212212212211222211111111111111111111", "positions_angstrom": [[5.554, 1.892, 6.103], [6.562, 4.452, 5.595], [10.26, 9.547, 7.54], [0.335, 1.472, 8.659], [4.855, 10.169, 7.467], [3.696, 0.195, 5.127], [3.384, -0.082, 15.994], [0.95, 10.071, 5.213], [1.806, 8.244, 15.538], [6.982, 8.707, 7.568], [5.445, 3.518, 6.397], [1.701, 5.067, 15.598], [6.429, 1.77, 10.595], [2.313, 3.588, 6.031], [0.058, 5.784, 7.806], [3.615, 7.041, 9.493], [1.027, 8.345, 12.243], [0.138, 5.9, 6.191], [1.889, 1.726, 8.263], [5.689, 8.033, 14.847], [4.656, 7.613, 8.372], [2.553, 6.102, 8.7], [1.293, 8.392, 10.638], [8.036, 3.736, 9.358], [2.177, 0.62, 5.587], [10.296, 10.442, 8.869], [9.431, 0.819, 11.999], [5.35, 3.948, 11.493], [9.858, 9.116, 14.221], [8.821, 9.131, 5.51], [3.919, 3.954, 5.939], [5.776, 3.847, 7.987], [0.394, 7.495, 5.842], [2.238, 0.575, 7.195], [6.264, 9.827, 5.327], [5.621, 5.592, 11.302], [7.304, 8.705, 5.955], [5.789, 0.26, 10.964], [0.983, 5.832, 9.12], [7.913, 3.668, 12.172], [7.069, 10.136, 11.768], [6.483, 5.76, 9.953], [2.864, 8.244, 10.263], [1.77, 2.421, 13.67], [7.601, 5.665, 6.037], [6.919, 4.729, 8.791], [10.019, 8.148, 12.898], [5.207, 6.609, 15.535], [7.612, 5.646, 7.659], [0.934, 4.488, 10.001], [9.173, 5.46, 5.59], [7.29, 7.781, 14.597], [2.057, 3.175, 7.578], [10.387, 9.056, 5.998], [0.808, 9.768, 9.943], [5.102, 0.3, 5.983], [6.562, 2.849, 11.826], [5.566, 8.991, 8.333], [0.513, 7.122, 9.985], [2.301, 9.329, 16.584], [8.589, 10.137, 11.257], [7.103, 7.134, 5.5], [5.563, 1.175, 15.31], [1.957, 2.213, 5.164], [6.787, 2.078, 14.659], [1.336, 4.87, 5.681], [5.707, 9.653, 9.772], [8.206, 1.311, 14.841], [1.122, 2.984, 12.287], [9.762, 6.644, 13.446], [2.748, 1.769, 9.591], [9.089, 8.646, 11.661], [5.108, 0.332, 17.156], [10.54, 2.182, 17.939], [6.413, 5.186, 17.825], [1.772, 6.798, 21.985], [1.609, 1.616, 19.923], [1.487, 9.353, 19.706], [8.772, 5.433, 23.461], [10.522, 4.134, 23.09], [5.274, 1.549, 21.988], [5.274, 5.43, 23.457], [10.266, 3.432, 19.482], [5.731, 8.93, 16.307], [0.882, 3.585, 16.573], [3.231, 5.533, 19.382], [7.02, 9.382, 23.087], [7.025, 4.137, 23.088], [3.263, 8.516, 17.736], [7.296, -0.007, 19.421], [7.021, 7.91, 21.695], [1.898, 3.997, 19.389], [1.771, 1.548, 21.989], [9.02, 6.696, 19.8], [1.771, 8.238, 23.51], [8.77, 0.18, 23.464], [8.473, 5.76, 17.874], [10.523, 7.819, 19.239], [10.52, 9.384, 23.088], [3.523, 2.659, 21.704], [10.522, 2.66, 21.702], [8.769, 8.239, 23.507], [5.276, 2.99, 23.514], [10.089, 7.437, 17.363], [4.693, 7.094, 19.669], [5.893, 1.553, 19.806], [3.617, 0.481, 18.65], [5.269, 0.18, 23.46], [10.522, 7.909, 21.698], [3.522, 7.911, 21.698], [9.192, 9.489, 19.061], [8.772, 6.798, 21.983], [3.533, 9.147, 19.625], [10.414, 4.782, 17.957], [5.271, 6.798, 21.983], [3.523, 4.134, 23.09], [4.57, 3.94, 19.616], [1.773, 5.429, 23.458], [4.138, 6.056, 10.726], [6.334, 3.412, 18.907], [3.822, 5.723, 17.545], [3.267, 2.991, 13.84], [3.274, 2.46, 18.886], [1.745, 6.816, 19.864], [8.773, 2.991, 23.514], [0.99, 10.112, 17.248], [10.519, 5.381, 21.502], [5.592, 9.426, 18.977], [8.772, 1.547, 21.99], [8.323, 3.983, 19.113], [1.772, 2.987, 23.517], [3.515, 0.132, 21.503], [5.152, 2.49, 17.531], [3.522, 5.383, 21.504], [10.518, 0.131, 21.504], [5.383, 7.176, 17.635], [5.272, 8.238, 23.511], [7.019, 0.132, 21.504], [10.761, 0.38, 19.028], [8.972, 1.484, 19.884], [1.769, 0.179, 23.462], [7.024, 5.382, 21.5], [7.025, 2.66, 21.7], [3.521, 9.385, 23.088], [7.203, 0.438, 17.51], [4.417, 0.478, 11.721], [4.816, 8.858, 13.83], [7.381, 7.498, 17.703], [7.757, 5.622, 14.059], [2.661, 2.898, 17.043], [6.689, 3.678, 14.994], [10.076, 0.731, 13.99], [0.406, 6.693, 15.451], [4.038, 0.318, 13.811], [8.902, 5.567, 15.891], [0.571, 2.599, 14.822], [6.176, 6.141, 12.656], [9.64, 3.008, 10.662], [1.826, 0.793, 13.612], [4.326, 4.281, 15.738], [8.855, -0.008, 9.649], [2.976, 3.449, 10.952], [8.308, 9.094, 16.33], [6.179, 1.974, 13.128]]}, "notes_on_the_results": {"known_limit": "Where our DFT code holds a lanthanide's 4f shell in the core, it uses pslibrary's PAW files with an added f projector. That projector was set by agreement with VASP, so a repeat in VASP isn't wholly independent. "}, "run_times": ["melt and quench of 2 cells with the learned potential PET-MAD, 64 runs (164 atoms): 2,121 to 5,505 s each on 4 vCPUs (AMD EPYC, Intel Xeon).", "r²SCAN relaxation in our DFT code, 128 runs (164 atoms): 119 to 1,366 s each on 16 vCPUs (AMD EPYC, Intel Xeon).", "HSE06 single point in our DFT code, 4 runs (164 atoms): 464 to 1,400 s each on 16 vCPUs (AMD EPYC, Intel Xeon)."]}